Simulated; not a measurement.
{"formula": "La2NiO4", "space_group": "I4/mmm", "property": "refractive index and optical absorption", "method": {"name": "r²SCAN+U by independent particles, moved to HSE06's gap, without excitons, local fields, phonons or spin–orbit coupling", "program": "dft", "known_error": "We have no test on magnets, and in our tests on 54 other crystals with direct gaps over 1.2 eV, it missed the refractive index measured below the gap by 3% on average."}, "notes": ["In a magnet one shift for all transitions is crude, and those within an ion's own shell, which colour many such crystals, are missing. r²SCAN+U misplaces the f levels of La, so the transitions from or to them are unreliable.", "The onsets share the error of HSE06's gap. In our tests on 44 magnetic insulators of 3d metals, HSE06 missed the measured gap, mostly an edge of absorption, by 0.7 eV on average, and was usually too wide.", "The remaining notes are on the crystal's structure and ground state.", "A measured crystal that otherwise matches it is reported with a distortion to a lower symmetry, which the calculated one lacks.", "A real form can lie above another if it is made at high pressure or temperature. DFT can also misrank two forms, as r²SCAN puts rutile above anatase, and hcp Co above bcc.", "In our tests on oxides of divalent Mn or Ni, the gap in r²SCAN with a U was mostly too narrow, by up to 1.8 eV.", "r²SCAN+U can choose the wrong magnetic order, or give one to a crystal that really has none."], "caution": "Some of these results are doubtful; see the notes after them.", "values": {"refractive_index_at_long_wavelengths": 2.16, "electronic_permittivity": 4.65, "refractive_index_at_589_nm": 2.21, "refractive_index_at_589_nm_by_polarisation": {"across c": 2.18, "along c": 2.27}, "birefringence_at_long_wavelengths": 0.087, "birefringence_at_589_nm": 0.091, "abbe_number": 30, "onset_of_direct_absorption_at_1_per_μm_eV": 4.26, "onset_above_band_gap_eV": 1.64, "onset_of_direct_absorption_at_10_per_μm_eV": 4.97, "direct_absorption_at_589_nm_per_μm": 0, "efficiency_of_an_ideal_solar_cell_0.5_μm_thick_by_direct_absorption_percent": 0.0}, "structure": {"cell": {"a": 3.887, "c": 12.509}, "sites": [["La", "4e", 0, 0, 0.3637], ["Ni", "2a", 0, 0, 0], ["O", "4c", 0, 0.5, 0], ["O", "4e", 0, 0, 0.1776]], "relaxed_in": "r²SCAN+U (U = 2.4 eV on Ni)", "starting_structure": "a calculated one from the Materials Project"}, "measured": ["The measured optical gap is 4 eV, for charge-transfer excitations, at an unstated temperature, for the crystal whose published structure has space group Cmce (quoted by Homes et al., arXiv:cond-mat/0207003, 2002).", "A measured optical gap includes the effect of vibrations, which usually narrow it, by as much as 1 eV in the widest gaps. The exciton's binding lowers it too, and only some calculations include that. It can lie above a calculated one where the gap is indirect or forbidden, or where it is read from a Tauc plot, which depends on the kind of transition that is assumed."], "ground_state": {"method": "r²SCAN+U", "program": "dft", "energy_above_hull_meV_per_atom": 16, "magnetic_order": "antiferromagnetic"}, "notes_on_the_results": {"notes": ["Every transition is moved up by 0.87 eV, which makes the least direct gap 3.13 eV, as in HSE06. The band gap in HSE06 is 2.62 eV, and without phonons nothing is absorbed between the two.", "The transition across r²SCAN+U's least direct gap is forbidden or nearly so: its Kane energy 2|p|²/m is under 0.01 eV. The first transition at that point whose mean Kane energy is 1 eV or more lies 2.50 eV higher.", "Direct absorption that is under 1 per μm, but can still matter in a thick piece, begins at the least direct gap of 3.13 eV.", "Some polarisation reaches 1 per μm at 4.24 eV, and at 4.63 eV all of them do, a spread of 0.39 eV. By axis, it is first reached at 4.25 eV across c and 4.63 eV along c.", "Up to 10 eV, the mean ε₂, smoothed, has peaks of 3.9 at 5.9 eV and 7.3 at 9.1 eV.", "Sunlight (AM1.5G) offers 4.8 mA/cm² above the band gap of 2.62 eV, of which a film 500 nm thick on a mirror, with no reflection at its front, absorbs 0.0. With only the radiative loss of a perfect absorber with that gap, a film's efficiency would be 0.0%. That counts only direct absorption. With so indirect a gap a real film also absorbs with a phonon's help, as silicon does, and could be far more efficient.", "The remaining notes are on the crystal's structure and ground state.", "Another structure of this formula, a measured one (COD 1006044) in space group Cmce, lies 6 meV per atom below the crystal."]}, "run_times": {"this_property": ["HSE06 single point with band energies (14 atoms, 36 k-points, bands at 2 k-points, spin-polarised): 1.9 min on 16 vCPUs (AMD EPYC).", "r²SCAN+U single point with independent-particle optics, 2 runs (14 atoms, 200 k-points, spin-polarised): 19 s (1 k-point for the optics, 79 empty bands) and 10 min (100 empty bands) on 16 vCPUs (AMD EPYC).", "Together these used 3.4 vCPU-hours."]}}